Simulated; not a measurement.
{"formula": "Ge2As2Te5", "space_group": "P-3m1", "property": "vacancy", "of": {"defect": "Te vacancy", "charge": 0}, "method": {"name": "r²SCAN+rVV10 supercell, relaxed in a fixed cell", "program": "dft", "known_error": "In 25 pure metals the vacancy's energy was 0.3 eV from the measured one on average and up to 1.1 eV off, and five vacancies other than O's in compounds with a gap were 0.2 to 1.1 eV too low; no alloy or metallic compound was checked, and of magnetic compounds only two oxides, whose O vacancies were 0.3 and 0.9 eV too high."}, "notes": ["Only the neutral defect was calculated, though in a crystal with a gap a charged one may cost less.", "An element's sites are numbered in the order in which the structure lists them.", "The values leave out spin–orbit coupling.", "The remaining notes are on the crystal's structure and ground state.", "The ground state's two gaps alone don't show whether spin–orbit coupling has inverted the bands.", "With spin–orbit coupling a gap in r²SCAN+rVV10 is usually too narrow, unless the bands are inverted, so it needn't be nearer the real one than the gap without."], "caution": "The crystal's structure or ground state is in some doubt; see the notes after the results.", "values": {"formation_energy_with_its_atom_put_in_its_element_eV": null, "element_as": null, "change_of_net_moment_muB": null}, "structure": {"cell": {"a": 4.117, "c": 16.731}, "sites": [["Ge", "2d", "1/3", "2/3", 0.1054], ["As", "2c", 0, 0, 0.3182], ["Te", "1a", 0, 0, 0], ["Te", "2d", "1/3", "2/3", 0.4103], ["Te", "2d", "1/3", "2/3", 0.7925]], "relaxed_in": "r²SCAN+rVV10", "starting_structure": "a calculated one from the Materials Project"}, "ground_state": {"method": "r²SCAN+rVV10", "program": "dft", "energy_above_hull_meV_per_atom": 30, "magnetic_order": "none"}, "notes_on_the_results": {"notes": ["Its energy isn't settled. The crystal itself has a lower form, into which the defect lets it relax. With the atom put back, the supercell of 63 atoms relaxes to 4 meV per atom under the crystal, or 0.23 eV in all. There As has moved furthest, by 0.25 Å, and to within 0.1 Å the space group is Cm. In a supercell of 63 atoms that repeats every 10.9 Å, the calculation gave 1.31 eV for the vacancy on Te2, against trigonal Te (space group P3_121). The vacancy is set against the supercell relaxed without it, which lies 0.23 eV under the undistorted crystal. A lone vacancy's energy in this crystal may be very different, so nothing here counts as a value. A learned potential (PET-OMat) gave DFT its first guess. A further starting structure for DFT, on one of the sites, had a new bond between two of the vacancy's As neighbours. That gave the lowest form. Its lead over the other forms may include the crystal's own gain. Such a starting structure might lower another site too.", "The remaining notes are on the crystal's structure and ground state.", "In r²SCAN+rVV10, a gap as narrow as this crystal's is often half the real one, or less."]}, "run_times": {"this_property": ["The learned potential PET-OMat, relaxations of a supercell with a vacancy (62 atoms, 3 defect positions): 33 s on 16 vCPUs (Intel Xeon).", "r²SCAN+rVV10 relaxation in a fixed cell, 8 runs (9 k-points): from 38 s (62 atoms, 7 steps) to 4.5 min (62 atoms, 17 steps) on 16 vCPUs (AMD EPYC), summing to 19 min.", "r²SCAN+rVV10 single point, 19 runs: from 17 s (62 atoms, 9 k-points) to 2.1 min (63 atoms, 24 k-points) on 16 vCPUs (AMD EPYC), summing to 23 min.", "r²SCAN+rVV10 single point, 2 runs (9 atoms): 8 s (168 k-points) and 8 s (63 k-points) on 4 vCPUs (AMD EPYC).", "Together these used 12 vCPU-hours.", "Its runs, timed or not, include those on the perfect crystal, but not any shared ones behind its element's energy."]}}